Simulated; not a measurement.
{"formula": "ZnP2", "space_group": "P4_32_12", "property": "surface energy and band edges", "of": {"face": "(1 0 1)", "termination": "ZnP, with P at 0.54 Å beneath it as cut"}, "method": {"name": "r²SCAN on a slab, with HSE06 for the band edges that are marked so", "program": "dft", "known_error": "In our tests on ten faces, ionisation energies were on average 0.4 eV off in HSE06 and 0.8 in r²SCAN, and up to 1.1 and 1.7 too low (MgO), and seven faces' affinities 0.3 and 0.4 eV off on average, and up to 0.9 and 1.2; the surface energy is untested."}, "notes": ["The band edges given are the crystal's own.", "Broken P–P bonds may be left dangling, and a face that rebonds can have a far lower energy and other band edges.", "The surface stress is rough: in our test on one face of a metal, it went from 0.8 to 1.9 N/m with the mesh and the thickness.", "The cut parts a slightly buckled plane of atoms, and a face that ends in the whole plane can have very different values.", "The cut breaks 10.3 Zn–P (2.35 to 2.40 Å) and 2.1 P–P (2.22 Å) bonds per nm², for the two new faces together.", "The slab is bare and stoichiometric. A learned potential (PET-OMat) chose its cut and starting positions, from which r²SCAN relaxed it, with its middle held. A reconstruction may have been missed.", "The remaining notes are on the crystal's structure and ground state.", "The gap in r²SCAN is typically 20 to 30% too narrow, by our tests."], "caution": "Some of these results are doubtful; see the notes after them.", "values": {"surface_energy_J_per_m2": 0.96, "ionisation_energy_eV": 5.52, "electron_affinity_eV": 3.89, "ionisation_energy_hse06_eV": 5.74, "electron_affinity_hse06_eV": 3.6, "work_function_eV": 5.19, "gap_at_face_eV": 0.0, "tensile_surface_stress_averaged_over_directions_N_per_m": 1.0, "outer_atoms_move_out_from_slab_middle_A": {"Zn": -0.63, "P": 0.01}}, "structure": {"cell": {"a": 5.059, "c": 18.43}, "sites": [["Zn", "8b", 0.1373, 0.3456, 0.1991], ["P", "8b", 0.0087, 0.0178, 0.374], ["P", "8b", 0.1808, 0.6967, 0.441]], "relaxed_in": "r²SCAN", "starting_structure": "a measured one from the Crystallography Open Database", "slab": {"atoms": 120, "thickness_A": 24.4, "surface_cell": {"a": 5.06, "b": 19.11, "gamma": 90.0}}}, "ground_state": {"method": "r²SCAN", "program": "dft", "energy_above_hull_meV_per_atom": 0, "magnetic_order": "none"}, "notes_on_the_results": {"notes": ["Relaxing forms new Zn–P bonds of 2.35 Å in place of severed ones.", "It moves Zn atoms by up to 1.2 Å, so the values are of a face that has rearranged, and may no longer end as it was cut.", "The face has states of its own at the Fermi level. Moments or a larger reconstruction could open a gap and lower the energy.", "HSE06 was run on a mesh that is coarse for a slab with no gap, so its band edges are less sure.", "Another cut of this face gives 0.94 J/m²."]}, "run_times": {"this_property": ["The learned potential PET-OMat, first guess at the structure, which DFT may not use (24 atoms): 10 s on 4 vCPUs (Intel Xeon).", "The learned potential PET-OMat, screening and relaxations of candidate slabs, 4 runs: from 50 s (at most 128 atoms, 1 face) to 5.2 min (at most 128 atoms, 13 faces) on 16 vCPUs, summing to 12 min.", "r²SCAN relaxation in a fixed cell, 9 runs (cell with vacuum): from 28 s (24 atoms, 16 k-points, 3 steps) to 65 min (120 atoms, 16 k-points, 6 steps) on 16 vCPUs, summing to 2.7 h.", "r²SCAN single point, 4 runs (24 atoms): from 21 s (9 k-points, cell with vacuum) to 2.3 min (84 k-points) on 4 vCPUs (Intel Xeon), summing to 3.6 min.", "r²SCAN single point, 11 runs: from 34 s (72 atoms, 4 k-points, cell with vacuum) to 18 min (120 atoms, 33 k-points, cell with vacuum) on 16 vCPUs, summing to 53 min.", "r²SCAN single point with band energies, 4 runs (cell with vacuum): from 86 s (48 atoms, 16 k-points, bands at 24 k-points) to 27 min (120 atoms, 33 k-points, bands at 13 k-points) on 16 vCPUs (AMD EPYC), summing to 63 min.", "r²SCAN single point with band energies, 2 runs (24 atoms, bands at 1 k-point): 16 s (16 k-points) and 26 s (36 k-points) on 4 vCPUs (AMD EPYC).", "HSE06 single point with band energies (24 atoms, 36 k-points, bands at 1 k-point): 4.1 min on 16 vCPUs (AMD EPYC).", "HSE06 single point (24 atoms, 9 k-points, cell with vacuum): 97 s on 16 vCPUs (AMD EPYC).", "HSE06 single point, 3 runs (72 atoms, 4 k-points, cell with vacuum): 19 to 43 min each on 32 vCPUs, summing to 82 min.", "Together these used 123 vCPU-hours.", "These runs were for 4 cuts of its faces together."]}}